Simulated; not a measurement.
{"series": "Mg in place of Al at the dislocations of AlP", "what_changes": "the dislocation", "about": "These values are gathered from the members' own records, and the series may have further members that aren't given here. A pair of members is compared in the methods that have both. The methods disagree on it if two put it in opposite orders, each by more than any stated margin, and it's otherwise too close to tell if one is within that margin. Signs are counted likewise. A percentage is null where the mean size is within the margin. Agreement between methods doesn't show that they're right.", "quantities": [{"quantity": "the binding energy at the best place found, with the Fermi level at mid-gap unless a note says otherwise, in eV (positive for attraction)", "methods_and_checks": ["Plane-wave PAW DFT, on periodic arrays of dislocations 1 to 4 nm apart. r²SCAN relaxed the structures, and the other methods are single points. This kind of calculation missed its small check against measurements. In Si, r²SCAN binds neutral O 44% and neutral B 90% more strongly than measured, and neutral Au 53% more weakly, though measurements average over sites. A weaker check of sites, mostly against images of nitride alloys, passed with 9 of 10: in eight cases in GaN, AlN and diamond (four from one experiment) r²SCAN puts the solute on the observed side of the core, as its size alone would, and in GaN it picks the dislocation that gathers more Al, but not the one that gathers more Mg. Binding energies in other hosts, and the charge levels, are unchecked."], "members": [{"member": "30° Shockley partial (Al core)", "note": "Its charge is +1 at the core and −1 in the perfect crystal. Its Fermi level is 55% of the way up the gap. In HSE06 the clean cell would itself take up charge at that Fermi level, so the neutral line isn't the true reference there. Its record lists other doubts.", "r²SCAN": 0.94, "HSE06": 1.08, "dielectric-dependent r²SCAN hybrid": 1.02}, {"member": "30° Shockley partial (P core)", "note": "Its charge is −1 at the core and −1 in the perfect crystal. In r²SCAN the clean cell would itself take up charge at that Fermi level, so the neutral line isn't the true reference there. Its record lists other doubts.", "r²SCAN": 0.64, "HSE06": 0.65, "dielectric-dependent r²SCAN hybrid": 0.66}], "agreement": {"margin": 0.03, "all methods": {"on_each_member's_sign": {"agree": 2, "disagree": 0}, "on_each_pair's_order": {"agree": 1, "disagree": 0}}, "HSE06 against r²SCAN": {"on_each_member's_sign": {"agree": 2, "disagree": 0}, "on_each_pair's_order": {"agree": 1, "disagree": 0}, "mean_difference": 0.075, "mean_absolute_difference_as_percent_of_the_mean_size": 9.5, "mean_absolute_difference_in_changes_between_members_as_percent_of_their_mean_size": 43.3}, "dielectric-dependent r²SCAN hybrid against r²SCAN": {"on_each_member's_sign": {"agree": 2, "disagree": 0}, "on_each_pair's_order": {"agree": 1, "disagree": 0}, "mean_difference": 0.05, "mean_absolute_difference_as_percent_of_the_mean_size": 6.3, "mean_absolute_difference_in_changes_between_members_as_percent_of_their_mean_size": 20.0}}}]}